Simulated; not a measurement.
{"material": "Pnnm CuSe₂(010) on I4/m Ti₄O₅(101)", "family": "joints between two conductors", "design": {"substrate": "Ti4O5", "film": "CuSe2", "fit": 1}, "method": "One abrupt interface between two stoichiometric slabs in vacuum, at 0 K, with the film strained to the substrate. Indices are on the axes of each space group's standard setting. Each crystal was relaxed beforehand in r²SCAN+rVV10 in VASP. The learned potential PET-MAD ranked its faces and endings, and with D3 chose the arrangement, and but for magnetic metals and some other magnets set the film's thinning and inner displacements and each slab's far face, which DFT holds as they are. r²SCAN+rVV10 in our DFT code (PAW, 480 eV, dipole correction) relaxed up to 6 Å on each side of the interface, and the same atoms of each slab alone, for up to three pairs of endings. The values are those of the pair with the highest work of separation less the cost of its two cuts, which is the potential's less what the bare slabs gain in DFT.", "check_against_measurements": {"summary": "The works were compared with published values for 30 pairs. The 6 pairs of solid elements, whose values rest on estimated surface energies, were 0.27 J/m² off (root mean square), but the 24 of a metal on a carbide, nitride or boride, mostly measured as liquid drops and then raised by 28% (the median by which the solid metals' calculated surface energies exceed their liquids' measured surface tensions), were 1.3 J/m² too high on average, and their differences hardly beat predicting none (1.15 against 1.26 J/m²). The work functions of 41 faces, nearly all of elements, were 0.31 eV off, and 0.11 eV too low on average. Works between other compounds, and the distance, are unchecked. About a fifth of the library was added after this comparison: most of its magnets, ordered alloys and semimetals, every crystal of over 24 atoms, and those with Pr, Nd or a noble gas.", "properties": {"work of separation": {"bar": "missed, with an error in a change of 1.18 J/m², against a bar of 0.45 and 1.44 for predicting no change", "least_change_taken_as_resolved": "1.45 J/m²"}, "contact potential": {"bar": "missed, with an error in a change of 0.41 eV, against a bar of 0.30 and 0.82 for predicting no change", "least_change_taken_as_resolved": "0.45 eV"}}}, "warnings": ["Nothing tests how far the two crystals would react in time, or whether this interface could be grown. Other faces, endings or oxygen contents can give very different values."], "caution": "Some of these results are doubtful; see the notes after them.", "substrate": {"formula": "Ti4O5", "space_group": "I4/m", "lattice_lengths_A": [6.59, 6.59, 4.143], "face": "(101)", "cells_in_the_ending": 1, "outer_planes_before_relaxing": "Ti, TiO at 0.5 Å, O at 1.0 Å, TiO at 1.5 Å", "on_the_relaxed_bare_face": "each element's outermost atom lies at a depth of 0.0 Å for O and 0.1 Å for Ti", "bare_work_function_eV": 3.41}, "film": {"formula": "CuSe2", "space_group": "Pnnm", "lattice_lengths_A": [5.006, 6.195, 3.737], "face": "(010)", "cells_in_the_ending": 1, "outer_planes_before_relaxing": "Se, Cu at 0.7 Å, Se at 1.4 Å", "on_the_relaxed_bare_face": "each element's outermost atom lies at a depth of 0.0 Å for Se and 0.9 Å for Cu", "note": "The lattice lengths are the unstrained crystal's, and the bare levels the strained film's.", "bare_work_function_eV": 5.2}, "fit": "4 cells of CuSe₂(010) on 3 of Ti₄O₅(101), with [001] along [10-1], in 77.0 Å² and 156 atoms; the film is strained by +4.2% and −1.3% in the plane and −1.5% along its normal", "values": {"work_of_separation_J_per_m2": 3.68, "shortest_distance_across_A": 2.39, "contact_potential_eV": 1.79}, "standard_errors": {}, "definitions": {"work_of_separation_J_per_m2": "The energy to part the interface into two relaxed slabs, with the film still strained.", "shortest_distance_across_A": "The shortest distance between an atom of the substrate and one of the film.", "contact_potential_eV": "The film's work function less the substrate's, on the bare faces that join."}, "search": ["the learned potential PET-MAD, with D3's dispersion, relaxed 48 placings of 3 pairs of endings, and has a work of separation of 3.83 J/m² for this one", "Ti₄O₅ ends, before relaxing and in one cell of its face, in Ti, TiO at 0.5 Å, O at 1.0 Å, TiO at 1.5 Å", "CuSe₂ ends, before relaxing and in one cell of its face, in Se, Cu at 0.7 Å, Se at 1.4 Å"], "other_endings": ["in the same DFT with Ti₄O₅ ending in O, Ti at 0.4 Å, TiO at 0.9 Å, O at 1.4 Å, which ranks 1.32 J/m² behind: contact potential +2.12 eV and work of separation 2.31 J/m², with a bare work function of 3.08 eV for Ti₄O₅ and Se–Ti nearest across (its joined cell's furthest atom, of Se, moved 2.56 Å; less sure, for a rearranged joined cell and the start of a reaction or of mixing)"], "bonding": "shortest distance across 2.39 Å (Se–Ti, the film's atom first); contacts within 1.17 times their covalent radii and 0.7 Å of both atoms' shortest: Se–Ti 23.4 per nm² at 2.39–3.02 Å", "structure": {"cell_A": [[5.941, 5.03, 0.0], [-9.358, 5.03, 0.0], [0.0, 0.0, 40.32]], "symbols": "O O Ti O Ti O Ti O Ti O O Ti O Ti O Ti O Ti O O Ti O Ti O Ti O Ti O O Ti O Ti O Ti O Ti O O Ti O Ti O Ti O Ti O O Ti O Ti O Ti O Ti O O Ti O Ti O Ti O Ti O O Ti O Ti O Ti O Ti O O Ti O Ti O Ti O Ti O O Ti O Ti O Ti O Ti O O Ti O Ti O Ti O Ti O O Ti O Ti O Ti O Ti Se Cu Se Se Cu Se Se Cu Se Se Cu Se Se Cu Se Se Cu Se Se Cu Se Se Cu Se Se Cu Se Se Cu Se Se Cu Se Se Cu Se Se Cu Se Se Cu Se Se Cu Se Se Cu Se", "substrate_atoms": 108, "positions_from_the_learned_potential_A": [[-0.8, 6.25, 7.19], [-1.57, 8.81, 7.85], [-0.01, 7.57, 8.18], [-3.36, 6.6, 8.45], [-1.77, 5.39, 8.46], [-5.14, 4.22, 8.98], [-2.61, 8.28, 9.52], [-0.91, 6.91, 9.75], [0.83, 5.67, 10.07], [-7.52, 4.77, 10.41], [-3.43, 7.31, 11.14], [-1.62, 6.26, 11.6], [0.04, 5.12, 11.89], [-2.55, 8.96, 12.06], [-0.89, 7.88, 12.53], [0.78, 6.84, 12.91], [-2.67, 5.59, 13.2], [-6.09, 4.42, 13.53], [-3.44, 8.4, 13.97], [-0.03, 5.94, 14.61], [-8.42, 4.89, 15.04], [-0.86, 8.68, 15.31], [0.81, 7.5, 15.61], [-2.6, 6.48, 16.05], [-1.05, 5.32, 16.39], [-3.55, 9.26, 16.63], [-1.87, 8.09, 17.07], [-0.13, 6.97, 17.4], [-6.86, 4.61, 18.08], [-5.05, 3.65, 18.59], [-2.54, 7.36, 18.94], [-0.93, 6.14, 19.2], [-4.28, 5.14, 19.66], [-1.88, 9.17, 19.87], [-0.16, 7.85, 19.97], [-3.63, 6.64, 20.97], [-5.9, 6.25, 7.19], [2.69, 3.78, 7.85], [-5.11, 7.57, 8.18], [0.89, 1.57, 8.45], [-6.87, 5.39, 8.46], [-4.3, 9.25, 8.98], [1.65, 3.25, 9.52], [-6.01, 6.91, 9.75], [-4.27, 5.67, 10.07], [2.68, 4.77, 10.41], [0.83, 2.28, 11.14], [-6.72, 6.26, 11.6], [-5.06, 5.12, 11.89], [1.71, 3.93, 12.06], [3.37, 2.85, 12.53], [-4.32, 6.84, 12.91], [-7.76, 5.59, 13.2], [4.11, 4.42, 13.53], [0.82, 3.37, 13.97], [-5.13, 5.94, 14.61], [1.78, 4.89, 15.04], [3.44, 3.63, 15.22], [-4.22, 7.5, 15.62], [1.66, 1.48, 15.94], [-6.13, 5.37, 16.33], [0.67, 4.15, 16.69], [2.43, 3.1, 16.87], [-5.19, 6.97, 17.33], [3.37, 4.5, 18.07], [-4.09, 8.5, 18.43], [1.7, 2.29, 18.54], [-5.94, 6.18, 19.08], [5.79, 5.09, 19.45], [2.44, 3.78, 19.72], [-5.03, 7.75, 19.96], [-0.3, 1.11, 21.44], [-1.64, 1.22, 7.19], [-2.41, 3.78, 7.85], [-0.85, 2.54, 8.18], [1.74, 6.6, 8.45], [3.33, 5.39, 8.46], [-0.04, 4.22, 8.98], [-3.45, 3.25, 9.52], [-1.75, 1.88, 9.75], [-0.01, 0.64, 10.07], [-2.42, 4.77, 10.41], [1.67, 7.31, 11.14], [3.48, 6.26, 11.6], [5.14, 5.12, 11.89], [-3.39, 3.93, 12.06], [-1.73, 2.85, 12.53], [-0.06, 1.81, 12.91], [2.43, 5.59, 13.2], [-0.99, 4.42, 13.53], [-4.28, 3.37, 13.97], [-0.87, 0.91, 14.61], [-3.32, 4.89, 15.04], [-1.69, 3.63, 15.27], [-0.0, 2.48, 15.59], [2.46, 6.53, 16.04], [4.02, 5.36, 16.31], [-4.42, 4.17, 16.68], [-2.66, 3.14, 17.0], [-1.0, 1.93, 17.37], [-1.74, 4.53, 18.22], [0.05, 3.35, 18.55], [-3.46, 2.36, 18.83], [-1.85, 1.06, 19.14], [0.78, 4.93, 19.42], [-2.67, 3.91, 20.1], [-0.96, 2.61, 20.1], [1.44, 6.59, 20.39], [3.18, 5.96, 33.13], [2.54, 3.71, 32.23], [-4.27, 8.74, 31.87], [1.94, 4.42, 29.98], [-3.72, 8.09, 29.36], [3.17, 2.96, 28.63], [3.08, 6.24, 26.99], [2.49, 3.73, 26.36], [-4.44, 8.87, 25.62], [2.12, 4.25, 24.02], [-5.02, 8.28, 23.35], [-7.27, 6.56, 21.21], [-5.95, 4.71, 33.13], [-0.65, 7.48, 32.23], [-4.05, 2.45, 31.87], [-1.25, 8.19, 29.98], [2.45, 6.83, 29.36], [-0.02, 6.73, 28.63], [-6.06, 4.78, 26.84], [-0.56, 7.4, 26.37], [-4.1, 2.61, 25.55], [-2.71, 8.81, 22.24], [2.78, 6.52, 23.65], [-1.36, 5.51, 21.6], [0.21, 3.45, 33.13], [-0.43, 1.19, 32.23], [-7.24, 6.23, 31.87], [-1.03, 1.91, 29.98], [-6.69, 5.58, 29.36], [0.2, 0.45, 28.63], [0.05, 3.65, 26.92], [-0.43, 1.2, 26.26], [-7.41, 6.15, 25.5], [-0.76, 2.01, 23.62], [-6.84, 5.6, 23.33], [3.3, 5.2, 21.44], [-2.98, 7.22, 33.13], [-3.62, 4.96, 32.23], [-1.07, 4.97, 31.87], [-4.22, 5.68, 29.98], [-0.52, 4.32, 29.36], [-2.99, 4.22, 28.63], [-3.07, 7.37, 26.8], [-3.55, 4.95, 26.32], [-1.14, 5.15, 25.47], [-4.5, 5.98, 23.13], [-0.21, 4.34, 23.4], [-3.88, 3.17, 22.12]], "relaxed_positions_A": [[-0.8, 6.25, 7.19], [-1.57, 8.81, 7.85], [-0.01, 7.57, 8.18], [-3.36, 6.6, 8.45], [-1.77, 5.39, 8.46], [-5.14, 4.22, 8.98], [-2.61, 8.28, 9.52], [-0.91, 6.91, 9.75], [0.83, 5.67, 10.07], [-7.52, 4.77, 10.41], [-3.43, 7.31, 11.14], [-1.62, 6.26, 11.6], [0.04, 5.12, 11.89], [-2.55, 8.96, 12.06], [-0.89, 7.88, 12.53], [0.78, 6.84, 12.91], [-2.67, 5.59, 13.2], [-6.09, 4.42, 13.53], [-3.44, 8.4, 13.97], [-0.03, 5.94, 14.61], [-8.42, 4.89, 15.04], [-0.8, 8.71, 15.38], [0.84, 7.44, 15.66], [-2.53, 6.46, 16.08], [-0.92, 5.37, 16.37], [-3.49, 9.18, 16.64], [-1.8, 8.04, 17.19], [-0.05, 6.95, 17.46], [-6.75, 4.55, 18.1], [-4.94, 3.57, 18.62], [-2.5, 7.27, 19.01], [-0.9, 6.08, 19.23], [-4.26, 5.13, 19.7], [-1.87, 9.12, 19.86], [-0.08, 7.77, 19.97], [-3.63, 6.65, 21.01], [-5.9, 6.25, 7.19], [2.69, 3.78, 7.85], [-5.11, 7.57, 8.18], [0.89, 1.57, 8.45], [-6.87, 5.39, 8.46], [-4.3, 9.25, 8.98], [1.65, 3.25, 9.52], [-6.01, 6.91, 9.75], [-4.27, 5.67, 10.07], [2.68, 4.77, 10.41], [0.83, 2.28, 11.14], [-6.72, 6.26, 11.6], [-5.06, 5.12, 11.89], [1.71, 3.93, 12.06], [3.37, 2.85, 12.53], [-4.32, 6.84, 12.91], [-7.76, 5.59, 13.2], [4.11, 4.42, 13.53], [0.82, 3.37, 13.97], [-5.13, 5.94, 14.61], [1.78, 4.89, 15.04], [3.49, 3.66, 15.3], [-4.19, 7.41, 15.62], [1.7, 1.43, 15.99], [-6.01, 5.39, 16.36], [0.75, 4.12, 16.7], [2.47, 3.01, 16.98], [-5.12, 6.95, 17.4], [3.42, 4.48, 18.06], [-4.01, 8.51, 18.5], [1.76, 2.2, 18.61], [-5.94, 6.14, 19.16], [5.88, 5.13, 19.48], [2.47, 3.77, 19.74], [-5.03, 7.74, 19.96], [-0.25, 1.21, 21.45], [-1.64, 1.22, 7.19], [-2.41, 3.78, 7.85], [-0.85, 2.54, 8.18], [1.74, 6.6, 8.45], [3.33, 5.39, 8.46], [-0.04, 4.22, 8.98], [-3.45, 3.25, 9.52], [-1.75, 1.88, 9.75], [-0.01, 0.64, 10.07], [-2.42, 4.77, 10.41], [1.67, 7.31, 11.14], [3.48, 6.26, 11.6], [5.14, 5.12, 11.89], [-3.39, 3.93, 12.06], [-1.73, 2.85, 12.53], [-0.06, 1.81, 12.91], [2.43, 5.59, 13.2], [-0.99, 4.42, 13.53], [-4.28, 3.37, 13.97], [-0.87, 0.91, 14.61], [-3.32, 4.89, 15.04], [-1.66, 3.67, 15.41], [0.02, 2.43, 15.61], [2.52, 6.48, 16.07], [4.14, 5.38, 16.35], [-4.34, 4.14, 16.7], [-2.65, 3.01, 17.2], [-0.91, 1.92, 17.41], [-1.69, 4.52, 18.18], [0.13, 3.36, 18.58], [-3.42, 2.21, 18.9], [-1.77, 0.99, 19.16], [0.83, 4.94, 19.49], [-2.67, 3.88, 20.03], [-0.94, 2.61, 20.09], [1.52, 6.59, 20.49], [3.21, 6.07, 33.22], [2.57, 3.81, 32.33], [-4.24, 8.85, 31.97], [1.97, 4.53, 30.08], [-3.69, 8.2, 29.46], [3.2, 3.07, 28.73], [3.11, 6.35, 27.09], [2.53, 3.83, 26.46], [-4.42, 8.94, 25.67], [2.21, 4.34, 24.1], [-4.93, 8.32, 23.4], [-7.24, 6.67, 21.33], [-5.92, 4.81, 33.22], [-0.62, 7.58, 32.33], [-4.02, 2.56, 31.97], [-1.22, 8.3, 30.08], [2.48, 6.94, 29.46], [0.01, 6.84, 28.73], [-6.03, 4.88, 26.88], [-0.54, 7.5, 26.45], [-4.09, 2.72, 25.69], [-2.65, 8.83, 22.27], [2.79, 6.62, 23.8], [-1.37, 5.47, 21.63], [0.24, 3.55, 33.22], [-0.4, 1.3, 32.33], [-7.21, 6.33, 31.97], [-1.0, 2.01, 30.08], [-6.66, 5.68, 29.46], [0.23, 0.55, 28.73], [0.1, 3.73, 26.99], [-0.4, 1.27, 26.37], [-7.39, 6.22, 25.53], [-0.76, 2.03, 23.65], [-6.89, 5.45, 23.37], [3.42, 5.17, 21.46], [-2.95, 7.33, 33.22], [-3.59, 5.07, 32.33], [-1.05, 5.07, 31.97], [-4.19, 5.78, 30.08], [-0.49, 4.43, 29.46], [-2.96, 4.32, 28.73], [-3.02, 7.45, 26.85], [-3.52, 5.06, 26.42], [-1.09, 5.22, 25.55], [-4.54, 6.01, 23.14], [-0.14, 4.34, 23.49], [-3.88, 3.17, 22.18]], "largest_force_eV_per_A": 0.075}, "notes_on_the_results": {"warnings": ["The joined cell has rearranged, moving an atom of Ti in Ti₄O₅ by 1.4 Å and an atom of Se in CuSe₂ by 3.0 Å, and another search could end elsewhere.", "The crystals have begun to react or mix, and the values include that. These atoms have lost at least half of their shortest bonds to their own crystal, and are bonded to the other: 3 Se of CuSe₂ (from Cu to Ti) and 2 Se of CuSe₂ (from Se to Ti).", "In the joined cell, through much of the slab of CuSe₂, some distances between neighbours have changed by about 0.4 Å beyond any strain, so it may no longer have the structure that is named."]}, "run_times": ["structure search with the learned potential PET-MAD and D3 (156 atoms): 396 s on 16 vCPUs (AMD EPYC).", "r²SCAN+rVV10 relaxation of a slab in our DFT code, 5 runs (48 to 156 atoms): 63 to 924 s each on 16 vCPUs (AMD EPYC).", "r²SCAN+rVV10 single point of a slab in our DFT code, 2 runs (156 atoms): 210 to 227 s each on 60 vCPUs (Intel Xeon).", "r²SCAN+rVV10 single point of a slab in our DFT code, 3 runs (48 to 108 atoms): 129 to 280 s each on 16 vCPUs (AMD EPYC)."]}